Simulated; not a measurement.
{"formula": "CaPbCoF6", "space_group": "P-31c", "property": "refractive index and optical absorption", "method": {"name": "r²SCAN+U by independent particles, moved to HSE06's gap, without excitons, local fields, phonons or spin–orbit coupling", "program": "dft", "known_error": "We have no test on magnets, and in our tests on 54 other crystals with direct gaps over 1.2 eV, it missed the refractive index measured below the gap by 3% on average."}, "notes": ["In a magnet one shift for all transitions is crude, and those within an ion's own shell, which colour many such crystals, are missing. If p, d or f levels of Pb form a band edge, spin–orbit coupling mixes them, which can brighten a weak or forbidden transition, though not one that parity forbids, and can shrink the spread between polarisations.", "Spin–orbit coupling, which is left out, narrows the band gap by an estimated 0.12 eV, and may move the onsets by as much.", "The onsets share the error of HSE06's gap. In our tests on 44 magnetic insulators of 3d metals, HSE06 missed the measured gap, mostly an edge of absorption, by 0.7 eV on average, and was usually too wide.", "Coordinates of k are in the reciprocal axes of the conventional cell.", "The remaining notes are on the crystal's structure and ground state.", "In our tests on five chlorides and bromides, the gap in r²SCAN with a U was up to 1.5 eV too narrow. We have tested no fluoride, whose gap may be several eV too narrow.", "With spin–orbit coupling a gap in r²SCAN+U is usually too narrow, so it needn't be nearer the real one than the gap without.", "r²SCAN+U can choose the wrong magnetic order, or give one to a crystal that really has none."], "caution": "The crystal's structure or ground state is in some doubt; see the notes after the results.", "values": {"refractive_index_at_long_wavelengths": 1.57, "electronic_permittivity": 2.48, "refractive_index_at_589_nm": 1.59, "refractive_index_at_589_nm_by_polarisation": {"across c": 1.6, "along c": 1.58}, "birefringence_at_long_wavelengths": 0.015, "birefringence_at_589_nm": 0.015, "abbe_number": 48, "onset_of_direct_absorption_at_1_per_μm_eV": 5.8, "onset_above_band_gap_eV": 0.66, "onset_of_direct_absorption_at_10_per_μm_eV": 6.59, "direct_absorption_at_589_nm_per_μm": 0, "efficiency_of_an_ideal_solar_cell_0.5_μm_thick_by_direct_absorption_percent": 0.0}, "structure": {"cell": {"a": 5.694, "c": 10.129}, "sites": [["Ca", "2c", "1/3", "2/3", 0.25], ["Pb", "2b", 0, 0, 0], ["Co", "2d", "2/3", "1/3", 0.25], ["F", "12i", 0.0263, 0.3684, 0.6402]], "relaxed_in": "r²SCAN+U (U = 2.3 eV on Co)", "starting_structure": "a calculated one from the Alexandria database"}, "ground_state": {"method": "r²SCAN+U", "program": "dft", "energy_above_hull_meV_per_atom": 67, "magnetic_order": "antiferromagnetic", "kind_of_order_is_decided_in_this_method": false}, "notes_on_the_results": {"notes": ["Every transition is moved up by 1.15 eV, which makes the least direct gap 5.19 eV, as in HSE06. The band gap in HSE06 is 5.14 eV, and without phonons nothing is absorbed between the two.", "The transition across r²SCAN+U's least direct gap, at a point near k = (0.33, 0.33, 0.21), is forbidden or nearly so: its Kane energy 2|p|²/m is under 0.01 eV. The first transition at that point whose mean Kane energy is 1 eV or more lies 1.76 eV higher.", "Direct absorption that is under 1 per μm, but can still matter in a thick piece, begins at the least direct gap of 5.19 eV.", "Some polarisation reaches 1 per μm at 5.79 eV, and at 5.93 eV all of them do, a spread of 0.14 eV. By axis, it is first reached at 5.79 eV across c and 5.93 eV along c.", "Up to 12 eV, the mean ε₂, smoothed by 0.1 eV, has a peak of 2.6 at 9.0 eV.", "The remaining notes are on the crystal's structure and ground state.", "The magnetic order is undecided, since the lowest states are too close to rank with confidence.", "The gap depends on the order: in r²SCAN+U and on the same k-points, another state, with a net moment of 3.0 μB per formula unit, has a gap that is 0.08 eV narrower."]}, "run_times": {"this_property": ["HSE06 single point with band energies (18 atoms, 32 k-points, bands at 2 k-points, spin-polarised): 2.0 min on 16 vCPUs (Intel Xeon).", "r²SCAN+U single point with independent-particle optics (18 atoms, 196 k-points, 162 bands, k·p interpolation between the k-points, spin-polarised): 1.8 min on 16 vCPUs (Intel Xeon).", "r²SCAN+U single point with independent-particle optics (18 atoms, 196 k-points, 1 k-point for the optics, 53 empty bands, spin-polarised): 67 s on 16 vCPUs (Intel Xeon).", "Together these used 79 vCPU-minutes."]}}